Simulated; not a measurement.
{"formula": "ScIrGe", "space_group": "Pnma", "property": "Bader charges", "method": {"name": "r²SCAN, with Bader's analysis of the density", "program": "our DFT code", "known_error": "In our tests on over 100 crystals, our DFT code's and VASP's mean charges of an element differed by 0.01 e in the median, and by about 0.3 e at most, in perchlorates, where our DFT code's match a calculation with all the electrons."}, "notes": ["A Bader charge is not an oxidation state: in a salt it's usually smaller, and in an alloy it also counts how the atoms share the space.", "Our own script averages the atoms' charges, and gives any maximum of the density on a bond between two like atoms of a non-metal or metalloid to those atoms.", "Electrons between the atoms, as in an electride, count as an atom's unless the density has a maximum there.", "The values leave out spin–orbit coupling."], "values": {"mean_charges_e": {"Sc": 1.63, "Ir": -1.48, "Ge": -0.15}, "mean_basin_volumes_Å3": {"Sc": 10.6, "Ir": 23.3, "Ge": 16.0}}, "structure": {"cell": {"a": 6.491, "b": 4.131, "c": 7.453}, "sites": [["Sc", "4c", 0.0143, 0.25, 0.1895], ["Ir", "4c", 0.1621, 0.25, 0.5576], ["Ge", "4c", 0.283, 0.25, 0.8785]], "relaxed_in": "r²SCAN", "starting_structure": "a calculated one from the Materials Project"}, "ground_state": {"method": "r²SCAN", "program": "our DFT code", "energy_above_hull_meV_per_atom": 0, "magnetic_order": "none"}, "run_times": {"this_property": ["Our DFT code, r²SCAN single point with Bader charges (12 atoms, 450 k-points): 13 s on 16 vCPUs (AMD EPYC)."]}}